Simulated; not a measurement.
{"formula": "Ca2CrSbO6", "space_group": "P2_1/m", "property": "relaxed structure and formation energy", "method": {"name": "r²SCAN+U (U = 1 eV on Cr)", "program": "dft", "known_error": "On oxides and halides with a U in our tests, it missed measured formation enthalpies by 0.03 eV per atom and volumes by 1% on average. Its competing phases and elements may have used any of our builds. Put on one zero, their energies agreed within 0.13 meV per atom in nine of ten, but about one magnetic run in fifty ended in another state."}, "notes": ["A learned potential took the relaxation's first steps, and DFT finished it. No distortion of lower symmetry was looked for, except any that an order of spins or orbitals brings, so the crystal may be unstable against one.", "The values with spin–orbit coupling rest on a further run, with no atom moved and the spins started along c. All the others leave it out.", "The hull is built from a list of measured and predicted phases of these elements, in the same method. Most of those were relaxed by a learned potential and then loosely by DFT, which in a few left the potential's cell as it was.", "The energies of the metals with a U, and of O₂, F₂ and Cl₂, each have a shift that is fitted to measured formation enthalpies.", "A label such as Ca1 counts that element's sites, in the structure's order.", "The formation energy is relative to fcc Ca, Cr's fitted energy, rhombohedral Sb and O₂'s fitted energy.", "The relaxed crystal is itself among the listed phases, one from the Materials Project.", "In our tests on oxides, the gap in r²SCAN with a U missed measured ones by 0.5 eV on average, and was about as often too wide as too narrow.", "r²SCAN+U can choose the wrong magnetic order, or give one to a crystal that really has none."], "values": {"formation_energy_eV_per_atom": -2.61, "energy_above_hull_meV_per_atom": 29, "band_gap_eV": 2.12, "gap_is_direct": false, "least_direct_gap_eV": 2.24, "density_g_per_cm3": 5.05, "volume_Å3_per_atom": 11.52, "magnetic_order": "antiferromagnetic", "kind_of_order_is_decided_in_this_method": true, "net_moment_μB_per_formula_unit": 0.0, "formation_energy_with_spin_orbit_eV_per_atom": -2.606, "band_gap_with_spin_orbit_eV": 2.12, "dimensions_of_bonding": 3, "is_polar": false, "nearest_neighbours_Å": {"Sb–O": 1.96, "Cr–O": 1.99, "Ca–O": 2.3}, "neighbours": {"Ca1": "8 O at 2.32 to 2.69 Å [1 more O at 3.16 Å]", "Ca2": "8 O at 2.30 to 2.71 Å [2 more O at 3.13 to 3.18 Å]", "Cr": "6 O (2 at 1.99 and 4 at 2.03 Å) [CrO₆ octahedron]", "Sb": "6 O (4 at 1.96 and 2 at 2.01 Å) [SbO₆ octahedron]", "O1": "2 Sb at 2.01 Å (149° apart) and 2 Ca at 2.32 and 2.45 Å", "O2": "2 Cr at 1.99 Å (153° apart) and 2 Ca at 2.30 and 2.33 Å", "O3 and O4": "1 Sb at 1.96 Å, 1 Cr at 2.03 Å (Sb–O–Cr 150°) and 3 Ca at 2.33 to 2.71 Å"}, "shortest_distances_of_other_pairs_Å": {"Ca–Cr": 3.09, "Ca–Sb": 3.19, "Ca–Ca": 3.69, "Cr–Sb": 3.86, "Cr–Cr": 3.87, "Sb–Sb": 3.87}, "lowest_mixture_of_other_formulas": [{"formula": "Ca2Sb2O7", "space_group": "Imma", "share_of_atoms": 0.55, "formation_energy_eV_per_atom": -2.454, "structure_is_from": "the Materials Project"}, {"formula": "CaCr2O4", "space_group": "Pnma", "share_of_atoms": 0.35, "formation_energy_eV_per_atom": -2.708, "structure_is_from": "the Materials Project"}, {"formula": "CaO", "space_group": "Fm-3m", "share_of_atoms": 0.1, "formation_energy_eV_per_atom": -3.293, "structure_is_from": "the Materials Project"}], "energy_above_that_mixture_meV_per_atom": 17}, "measured": ["Measured on Ca2CrSbO6 (P21/c): saturation moment per atom 0.236 μB (powder, 5 K, magnetometry)."], "structure": {"cell": {"a": 5.385, "b": 7.739, "c": 5.526, "beta": 90.03}, "sites": [["Ca", "2e", 0.0153, 0.25, 0.4357], ["Ca", "2e", 0.4952, 0.25, 0.9597], ["Cr", "2a", 0, 0, 0], ["Sb", "2d", 0.5, 0, 0.5], ["O", "2e", 0.5943, 0.25, 0.5274], ["O", "2e", 0.9174, 0.25, 0.0253], ["O", "4f", 0.2061, 0.0463, 0.6991], ["O", "4f", 0.3029, 0.0469, 0.2083]], "relaxed_in": "r²SCAN+U (U = 1 eV on Cr)", "before_relaxation": {"source": "a calculated one from the Materials Project", "space_group": "P2_1/m", "cell": {"a": 5.453, "b": 7.84, "c": 5.602, "beta": 90.01}, "sites": [["Ca", "2e", 0.0157, 0.25, 0.4348], ["Ca", "2e", 0.4959, 0.25, 0.9593], ["Cr", "2a", 0, 0, 0], ["Sb", "2d", 0.5, 0, 0.5], ["O", "2e", 0.5974, 0.25, 0.53], ["O", "2e", 0.9143, 0.25, 0.0283], ["O", "4f", 0.2052, 0.0482, 0.6974], ["O", "4f", 0.3043, 0.0488, 0.2077]]}}, "notes_on_the_results": {"notes": ["Through its 8 O, Ca1 shares faces with 2 Cr, edges with 4 Ca and 4 Sb, and corners with 6 Ca and 2 Cr. Through its 8 O, Ca2 shares faces with 2 Sb, edges with 4 Ca and 4 Cr, and corners with 6 Ca and 2 Sb. Through its 6 O, Cr shares faces with 2 Ca, edges with 4 Ca, and corners with 2 Ca, 2 Cr (Cr–O–Cr 153°) and 4 Sb. Through its 6 O, Sb shares faces with 2 Ca, edges with 4 Ca, and corners with 2 Ca, 4 Cr and 2 Sb (Sb–O–Sb 149°).", "The crystal lies 29 meV per atom above another structure of this formula, one from OQMD in space group P2_1/c. That structure has a formation energy of −2.639 eV per atom and 11.5 Å³ per atom, and is listed with 20 atoms in its primitive cell. On its own mesh of k-points, that structure's gap is 2.3 eV in r²SCAN+U (a full calculation may find another magnetic order, and a gap that differs by about 1 eV).", "Occupations of the d shells' natural orbitals, out of 1 for each spin, with U = 1 eV on Cr: Cr, majority 0.98 × 3, 0.31, 0.27 and minority 0.24, 0.21, 0.12, 0.11, 0.09.", "The band gap is indirect, from the zone-boundary point k = (0, 0.5, 0) to the zone-boundary point k = (0.5, 0, −0.5). The least direct gap lies at the zone-boundary point k = (0.5, 0, −0.5). Here k is in the reciprocal axes of the conventional cell."]}, "run_times": {"relaxation_and_ground_state": ["r²SCAN+U single point, 18 runs: from 6 s (20 atoms, 24 k-points, light settings) to 91 s (40 atoms, 12 k-points, spin-polarised, light settings) on 4 vCPUs, summing to 8.2 min.", "r²SCAN+U single point (20 atoms, 180 k-points, spin-polarised): 38 s on 16 vCPUs (AMD EPYC).", "r²SCAN+U relaxation, 2 runs (20 atoms, 36 k-points, spin-polarised, 5 steps): 24 to 28 s each on 4 vCPUs.", "r²SCAN+U single point with band energies, 2 runs (20 atoms, 180 k-points, spin-polarised): 4 s (bands at 30 k-points) and 4 s (bands at 154 k-points) on one H100 GPU.", "r²SCAN+U single point with band energies (20 atoms, 24 k-points, bands at 13 k-points, spin-polarised): 14 s on 4 vCPUs (Intel Xeon 6975P-C).", "r²SCAN+U+SOC single point with band energies (20 atoms, 24 k-points, bands at 13 k-points): 14 s on 16 vCPUs (AMD EPYC).", "Together these used 51 vCPU-minutes and 8 s of an H100."]}}